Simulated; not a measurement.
{"formula": "Ca2Cu2ZrS5", "space_group": "C2/m", "property": "electric field gradients and quadrupole couplings", "method": {"name": "r²SCAN", "program": "dft", "known_error": "In our tests on 74 crystals, 83 quadrupole couplings of various elements lay typically 10% from the measured ones, and within 25% four times in five, though small ones can be far off."}, "notes": ["The gradients are for atoms at rest. Vzz is the tensor's principal value of largest size. A coupling is the size of eQVzz/h, for the isotope's tabulated quadrupole moment Q (Stone, IAEA, INDC(NDS)-0833, 2021). A site's number counts its element's sites in the structure's order.", "The remaining notes are on the crystal's structure and ground state.", "r²SCAN puts Cu's and Ag's filled d levels too high, so such a compound's gap is typically 0.6 to 1.1 eV too narrow, and can close."], "caution": "Some of these results are doubtful; see the notes after them.", "structure": {"cell": {"a": 12.559, "b": 3.772, "c": 9.126, "beta": 116.22}, "sites": [["Ca", "4i", 0.1669, 0, 0.7043], ["Cu", "4i", 0.4376, 0, 0.7042], ["Zr", "2a", 0, 0, 0], ["S", "2d", 0, 0.5, 0.5], ["S", "4i", 0.1658, 0, 0.2961], ["S", "4i", 0.3827, 0, 0.0649]], "relaxed_in": "r²SCAN", "starting_structure": "a guess, made by putting other elements into a structure that a learned potential had relaxed, and scaling its cell"}, "values": {"sites": {"Ca": {"Vzz_1e21_V_per_m2": 2.43, "asymmetry": 0.28, "isotope": "43Ca", "quadrupole_coupling_size_MHz": 2.39, "highest_NQR_line_MHz": 0.509}, "Cu": {"Vzz_1e21_V_per_m2": 2.07, "asymmetry": 0.32, "Vzz_axis": "towards a neighbouring S", "isotope": "63Cu", "quadrupole_coupling_size_MHz": 11.0, "highest_NQR_line_MHz": 5.6}, "Zr": {"Vzz_1e21_V_per_m2": -6.67, "asymmetry": 0.28, "isotope": "91Zr", "quadrupole_coupling_size_MHz": 28.4, "highest_NQR_line_MHz": 8.39}, "S1": {"Vzz_1e21_V_per_m2": 6.95, "asymmetry": 0.15, "isotope": "33S", "quadrupole_coupling_size_MHz": 11.7, "highest_NQR_line_MHz": 5.86}, "S2": {"Vzz_1e21_V_per_m2": -3.75, "asymmetry": 0.64, "isotope": "33S", "quadrupole_coupling_size_MHz": 6.3, "highest_NQR_line_MHz": 3.35}, "S3": {"Vzz_1e21_V_per_m2": 1.5, "asymmetry": 0.8, "isotope": "33S", "quadrupole_coupling_size_MHz": 2.52, "highest_NQR_line_MHz": 1.39}}}, "ground_state": {"method": "r²SCAN", "program": "dft", "energy_above_hull_meV_per_atom": 11, "magnetic_order": "none"}, "notes_on_the_results": {"notes": ["By Löwdin's projections, Cu's d orbitals hold 9.75 electrons, and dxy + dx²−y² − (dxz + dyz)/2 − dz² is +0.03, with z along the axis of Vzz. These counts move charge from anions to cations, so they compare only between sites with like neighbours, and to about 0.03 electron. A positive imbalance makes Vzz more positive, but uneven p orbitals, which aren't counted, often outweigh it.", "Where the asymmetry is near 1, Vzz's sign and axis say little."]}, "run_times": {"this_property": ["r²SCAN single point with electric field gradients (10 atoms, 216 k-points): 16 s on 4 vCPUs (AMD EPYC).", "r²SCAN single point (10 atoms, 216 k-points): 22 s on 4 vCPUs (AMD EPYC).", "Together these used 2.5 vCPU-minutes."]}}